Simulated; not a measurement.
{"formula": "Ba3ZnB5O10(PO4)", "space_group": "Pmn2_1", "property": "orbital make-up of the electronic states", "method": {"name": "r²SCAN, with Löwdin's projections of the states", "program": "our DFT code", "known_error": "In our tests on 61 crystals, our DFT code and VASP agreed within 0.05 eV on a centre and 1 point on a share nine times in ten, but another choice of orbitals often changes a share by 10 to 60% of itself, and typically moves a centre by 0.1 eV, or by 0.3 for an early metal's d and 0.7 for a metal's p."}, "notes": ["Our DFT code projects the states on free atoms' orbitals, made orthogonal by Löwdin's method, and our own script averages over energy, so counts and shares are approximate.", "A shell's centre is the mean energy of the middle 80% of its filled states, over all its element's atoms, and its marks are the means around their 10% and 90% points. Its count includes its share of the bonds, so a formally empty shell has one too.", "What a shell has below the lowest energy that is counted, as in the 2s bands of N, O and F, is left out, so its count can be short.", "In our tests against measurement (in arXiv:1505.05245 and arXiv:2007.11150), r²SCAN put the d states of Zn and Cd 1.6 to 3.2 eV too high.", "Energies are from the valence-band top, and states are counted down to −12 eV, or −17 for Ba 5p and Zn 3d. A shell may have gaps between its marks, so its centre is a mean and needn't be a level. Weight in a distant band can pull a mark far out, and the centre too.", "The shares of the highest filled and the lowest empty state are means over any states that are degenerate with them. Those within 0.3 eV can differ, since a flatter band nearby can outweigh that state.", "The empty d shell of Ba is projected on for the shares, and not for the counts.", "The d shell of Ba is wide enough to take in part of the neighbours' states, so its weight in the filled states can be too high.", "These states are calculated without spin–orbit coupling, which would split Ba 5p.", "The remaining notes are on the crystal's structure and ground state.", "The gap in r²SCAN is typically 20 to 30% too narrow, by our tests."], "caution": "Some of these results are doubtful; see the notes after them.", "structure": {"cell": {"a": 10.372, "b": 7.083, "c": 8.222}, "sites": [["Ba", "2a", 0, 0.0286, 0], ["Ba", "4b", 0.2305, 0.4357, 0.2133], ["Zn", "2a", 0, 0.2406, 0.6081], ["B", "2a", 0, 0.5927, 0.4352], ["B", "4b", 0.1224, 0.8989, 0.4503], ["B", "4b", 0.2377, 0.0523, 0.7006], ["P", "2a", 0, 0.5663, 0.9362], ["O", "2a", 0, 0.3895, 0.0456], ["O", "2a", 0, 0.4025, 0.4178], ["O", "2a", 0, 0.5208, 0.7536], ["O", "2a", 0, 0.9708, 0.5102], ["O", "4b", 0.1157, 0.689, 0.4334], ["O", "4b", 0.1231, 0.6812, 0.9762], ["O", "4b", 0.1538, 0.1898, 0.7386], ["O", "4b", 0.1538, 0.9878, 0.2929], ["O", "4b", 0.2276, 0.9303, 0.5688]], "relaxed_in": "r²SCAN", "starting_structure": "a calculated one from the Materials Project"}, "values": {"filled_shells": {"Ba 5p": {"electrons_per_atom": 5.9, "centre_eV": -10.39, "lower_mark_eV": -10.6, "upper_mark_eV": -9.2}, "Zn 3d": {"electrons_per_atom": 9.9, "centre_eV": -3.55, "lower_mark_eV": -5.1, "upper_mark_eV": -1.3}, "B 2p": {"electrons_per_atom": 1.1, "centre_eV": -5.02, "lower_mark_eV": -7.7, "upper_mark_eV": -2.4}, "P 3p": {"electrons_per_atom": 1.1, "centre_eV": -4.57, "lower_mark_eV": -5.3, "upper_mark_eV": -2.9}, "O 2p": {"electrons_per_atom": 5.1, "centre_eV": -2.74, "lower_mark_eV": -6.7, "upper_mark_eV": -0.5}}, "shares_within_0.3_eV_of_the_valence_band_top_percent": {"O 2p": 85, "Zn 3d": 11, "Ba 5d": 1, "B 2p": 1, "the rest": 2}, "shares_within_0.3_eV_of_the_conduction_band_bottom_percent": {"Ba 5d": 20, "O 2p": 5, "B 2p": 2, "the rest": 73}, "shares_of_the_highest_filled_state_percent": {"O 2p": 85, "Zn 3d": 11, "Ba 5d": 1, "the rest": 2}, "shares_of_the_lowest_empty_state_percent": {"Ba 5d": 15, "O 2p": 3, "B 2p": 1, "the rest": 80}}, "ground_state": {"method": "r²SCAN", "program": "our DFT code", "energy_above_hull_meV_per_atom": 0, "magnetic_order": "none"}, "notes_on_the_results": {"notes": ["The highest energy at which Ba 5p holds most of the states is −10.14 eV, and the next band begins 0.90 eV above that.", "The rest of the states lies in shells that aren't named, such as most elements' outer s, or in no orbital, as between the atoms. At the conduction-band bottom it is so large that the named shells are a poor description. Most metals' empty p shells aren't projected on, so their neighbours' counts and shares take in part of that weight."]}, "run_times": {"this_property": ["Our DFT code, r²SCAN single point with density of states, 2 runs (48 atoms, 36 k-points, 336-point k-mesh for the density of states): 2.8 to 3.7 min each on 16 vCPUs (AMD EPYC).", "Of these, the runs added for the analysis of the shells (methods run: r²SCAN) used 45 vCPU-minutes.", "Of these, the runs added for the analysis of the band edges (methods run: r²SCAN) used 59 vCPU-minutes.", "A calculation may also rest on runs that weren't added for it."]}}